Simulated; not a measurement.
{"formula": "Ru2TiSn", "space_group": "Fm-3m", "property": "infrared spectrum", "method": {"name": "r²SCAN, from the harmonic vibrations at Γ and the Born charges", "program": "dft", "known_error": "In our tests of r²SCAN on 200 measured infrared and Raman lines of 41 crystals, half of the frequencies were within 1.6% and nine in ten within 7%, soft ones worst, but no intensity was compared with a measurement."}, "notes": ["By symmetry, the optical modes are T2g, seen in Raman spectra alone; and 2T1u, seen in infrared spectra alone.", "The lines are at their harmonic, transverse frequencies. Stability away from Γ wasn't calculated. Intensities are areas, averaged over directions and for a mole of the formula as it's written. A relative one has the largest as 100, and is null where symmetry forbids the line. Only the main shares of the kinetic energy are given.", "The remaining notes are on the crystal's structure and ground state.", "The ground state's two gaps alone don't show whether spin–orbit coupling has inverted the bands.", "In an intermetallic compound, boride, carbide or silicide of a transition metal, the gap in r²SCAN can be too wide as well as too narrow."], "caution": "Some of these results are doubtful; see the notes after them.", "structure": {"cell": {"a": 6.252}, "sites": [["Ru", "8c", 0.25, 0.25, 0.25], ["Ti", "4a", 0, 0, 0], ["Sn", "4b", 0.5, 0.5, 0.5]], "relaxed_in": "r²SCAN", "starting_structure": "a calculated one from the Materials Cloud three-dimensional crystals database, as copied in the data set Massive Atomic Diversity"}, "values": {"infrared_active_lines": 2, "strongest_line_cm-1": null}, "ground_state": {"method": "r²SCAN", "program": "dft", "energy_above_hull_meV_per_atom": 0, "magnetic_order": "none"}, "notes_on_the_results": {"notes": ["In r²SCAN the least direct gap is only 0.23 eV, which is too small for us to rely on the response to a field. So the spectrum's numbers are only as calculated, and none but the number of lines counts as a value.", "The second strongest line, at 220 cm⁻¹, is 91% as strong as the strongest, so a small error could make them change places.", "The Born charges, as means over directions and each element's atoms, are −5.21 for Ru, 6.06 for Ti and 4.36 for Sn. A flat surface's strongest phonon polariton, at which the permittivity is −1, lies at 284 cm⁻¹.", "The highest longitudinal wave lies at 286 cm⁻¹.", "Spin–orbit coupling may invert the bands, and these values, which leave it out, could then be far off."]}, "run_times": {"this_property": ["r²SCAN DFPT Γ-point phonons, permittivity and Born charges with their ground state (4 atoms, 9×9×9 k-mesh, 22×22×22 k-mesh for the density and further k-points of its own for the field's response): 30 s on 4 vCPUs (AMD EPYC 9R45)."]}}